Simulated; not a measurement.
{"formula": "RuRhAlSi", "space_group": "F-43m", "property": "band gap", "method": {"name": "HSE06, without phonons or spin–orbit coupling", "program": "dft", "known_error": "In our tests HSE06 closed several narrow gaps, of up to 0.3 eV, and an optical one of 0.75 eV. A zero can also be false where the real crystal has a lower symmetry."}, "values": {"band_gap_eV": 0.0}, "structure": {"cell": {"a": 5.882}, "sites": [["Ru", "4a", 0, 0, 0], ["Rh", "4b", 0.5, 0.5, 0.5], ["Al", "4c", 0.25, 0.25, 0.25], ["Si", "4d", 0.75, 0.75, 0.75]], "relaxed_in": "r²SCAN", "starting_structure": "a calculated one from the Alexandria database"}, "ground_state": {"method": "r²SCAN", "program": "dft", "energy_above_hull_meV_per_atom": 70, "band_gap_eV": 0.0, "magnetic_order": "none"}, "run_times": {"this_property": ["HSE06 single point with band energies (4 atoms, 7×7×7 k-mesh, bands at 7 k-points): 11 s on 16 vCPUs (AMD EPYC)."]}}